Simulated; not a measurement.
{"formula": "Cu3AuSn", "space_group": "P2_13", "property": "Mössbauer parameters", "of": {"nucleus": "197Au"}, "method": {"name": "r²SCAN", "program": "dft", "known_error": "Those of linear gold(I) were 11 to 38% too small, and those of square-planar gold(III) up to 1.9 mm/s off, most of all where the measured one is near zero."}, "notes": ["Spin–orbit coupling is left out, which can move the gradients at and beside Au and Sn. In our tests it moved some heavy elements' by next to nothing, and Bi's in Bi₂Se₃ by over half."], "values": {"sites": {"Au": {"isomer_shift_mm_per_s": null, "quadrupole_splitting_mm_per_s": -0.17, "Vzz_1e21_V_per_m2": -1.64, "asymmetry": 0, "Vzz_axis": "along ⟨111⟩"}}}, "structure": {"cell": {"a": 6.791}, "sites": [["Cu", "12b", 0.1085, 0.119, 0.8536], ["Au", "4a", 0.5148, 0.5148, 0.5148], ["Sn", "4a", 0.2535, 0.2535, 0.2535]], "relaxed_in": "r²SCAN", "starting_structure": "a calculated one from the Materials Project"}, "ground_state": {"method": "r²SCAN", "program": "dft", "energy_above_hull_meV_per_atom": 176, "magnetic_order": "none"}, "notes_on_the_results": {"notes": ["The parameters are for atoms at rest. Velocities are for the γ ray of 77.3 keV. The splitting has the sign of eQVzz, for the ground level's tabulated quadrupole moment Q of +547 mb (Stone, IAEA, INDC(NDS)-0833, 2021).", "At Au the isomer shift comes out as +1.72 mm/s.", "By Löwdin's projections in the DFT code, Au's d orbitals hold 9.69 electrons, and dxy + dx²−y² − (dxz + dyz)/2 − dz² is −0.01, with z along the axis of Vzz. These counts move charge from anions to cations, so they compare only between sites with like neighbours, and to about 0.03 electron. A positive imbalance makes Vzz more positive, but uneven p orbitals, which aren't counted, often outweigh it.", "The isomer shift is against a source in Pt, from the density at the nucleus by a straight line that is fitted to the measured shifts of 12 sites. It misses those by nearly a fifth of their range, so the shift isn't given as a value."]}, "run_times": {"this_property": ["r²SCAN single point with electric field gradients (20 atoms, 686 k-points): 2.5 min on 4 vCPUs (Intel Xeon).", "r²SCAN single point with electric field gradients on a coarser k-mesh as a check (20 atoms, 250 k-points): 36 s on 4 vCPUs (Intel Xeon).", "r²SCAN single point (20 atoms, 250 k-points): 76 s on 4 vCPUs (AMD EPYC).", "Together these used 18 vCPU-minutes."]}}